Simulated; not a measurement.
{"formula": "C4H32Ca3O26P2", "space_group": "P-1", "property": "effective masses", "method": {"name": "r²SCAN+rVV10 without spin–orbit coupling or phonons, as the bare bands' conductivity masses, averaged over each edge's carriers at 300 K", "program": "The DFT code and BoltzTraP2 26.3.1"}, "notes": ["A carrier's mass is the harmonic mean over directions.", "The distance to the next band is the least at one k-point, among the states within 0.1 eV of the edge.", "A density-of-states mass gives the effective density of states at 300 K, and can lie under the conductivity mass where a band isn't parabolic.", "Coordinates of k are in the reciprocal axes of the conventional cell.", "The remaining notes are on the crystal's structure and ground state.", "In a crystal of molecules, the gap in r²SCAN+rVV10 was typically 35 to 45% narrower than by G₀W₀ in our tests."], "values": {"electron_mass_mₑ": 4.9, "electron_masses_by_direction_mₑ": {"at 15° from [11−1]": 3.1, "at 19° from c": 4.0, "at 20° from [1−10]": 21}, "electron_density_of_states_mass_mₑ": 4.0, "effective_density_of_conduction_states_at_300_K_per_cm3": 2e+20, "conduction_bottom_at": "Γ", "distance_to_the_next_conduction_band_eV": 0.03, "hole_mass_mₑ": 6.8, "hole_masses_by_direction_mₑ": {"at 17° from b": 4.0, "at 7° from [11−1]": 6.2, "at 31° from [1−11]": 34}, "hole_density_of_states_mass_mₑ": 6.9, "effective_density_of_valence_states_at_300_K_per_cm3": 4.5e+20, "valence_top_at": "zone-boundary point k = (0.5, 0.5, 0)", "distance_to_the_next_valence_band_eV": 0.01}, "structure": {"cell": {"a": 6.158, "b": 9.174, "c": 11.151, "alpha": 66.75, "beta": 85.94, "gamma": 86.79}, "sites": [["Ca", "1a", 0, 0, 0], ["Ca", "2i", 0.4389, 0.3945, 0.2893], ["H", "2i", 0.04, 0.4994, 0.684], ["H", "2i", 0.0679, 0.8613, 0.7644], ["H", "2i", 0.0544, 0.1577, 0.4148], ["H", "2i", 0.0915, 0.6537, 0.239], ["H", "2i", 0.1114, 0.5362, 0.8506], ["H", "2i", 0.1576, 0.2585, 0.5462], ["H", "2i", 0.2125, 0.6605, 0.5196], ["H", "2i", 0.282, 0.5017, 0.9543], ["H", "2i", 0.2861, 0.4771, 0.5577], ["H", "2i", 0.2934, 0.8917, 0.5419], ["H", "2i", 0.321, 0.8019, 0.9108], ["H", "2i", 0.3984, 0.2347, 0.5858], ["H", "2i", 0.3764, 0.287, 0.8895], ["H", "2i", 0.3987, 0.9738, 0.8288], ["H", "2i", 0.4038, 0.7559, 0.1703], ["H", "2i", 0.4345, 0.95, 0.6275], ["C", "2i", 0.108, 0.1336, 0.2454], ["C", "2i", 0.2122, 0.2364, 0.1141], ["P", "2i", 0.2023, 0.9247, 0.3008], ["O", "2i", 0.0879, 0.8418, 0.4362], ["O", "2i", 0.0915, 0.5399, 0.259], ["O", "2i", 0.1384, 0.859, 0.2025], ["O", "2i", 0.1586, 0.1933, 0.3396], ["O", "2i", 0.1721, 0.2077, 0.0162], ["O", "2i", 0.2377, 0.5807, 0.8698], ["O", "2i", 0.2728, 0.5649, 0.5885], ["O", "2i", 0.2979, 0.3116, 0.5245], ["O", "2i", 0.3081, 0.9095, 0.9067], ["O", "2i", 0.3339, 0.3447, 0.1085], ["O", "2i", 0.3664, 0.8583, 0.6231], ["O", "2i", 0.4489, 0.923, 0.3113], ["O", "2i", 0.4902, 0.33, 0.82]], "relaxed_in": "r²SCAN+rVV10", "starting_structure": "a measured one from the Crystallography Open Database"}, "ground_state": {"method": "r²SCAN+rVV10", "program": "dft", "energy_above_hull_meV_per_atom": 59, "magnetic_order": "none"}, "notes_on_the_results": {"on_the_method": {"known_error": "We have no test on crystals of molecules or on bands as narrow as its electrons' and holes', whose masses depend strongly on the functional, and whose real carriers often hop as small polarons."}}, "run_times": {"this_property": ["r²SCAN+rVV10 single point with band energies, 5 runs (67 atoms, 24 k-points): from 17 s (bands at 58 k-points) to 1.9 min (bands at 320 k-points) on 16 vCPUs, summing to 4.0 min.", "BoltzTraP2, band interpolation and Boltzmann transport (67 atoms, 6 bands, 485 irreducible k-points): 5 s on 4 vCPUs (Intel Xeon).", "Together these used 65 vCPU-minutes."]}}